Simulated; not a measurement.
{"series": "Core levels after adsorption of SiH4 on monoclinic ZrO₂(-111)", "what_changes": "how the surface is ended", "about": "These values are gathered from the members' own records, and the series may have further members that aren't given here. A pair of members is compared in the methods that have both. The methods disagree on it if two put it in opposite orders, each by more than any stated margin, and it's otherwise too close to tell if one is within that margin. Signs are counted likewise. A percentage is null where the mean size is within the margin. Agreement between methods doesn't show that they're right.", "quantities": [{"quantity": "Si 2p3/2 binding energy from the clean face's vacuum level, in eV", "methods_and_checks": ["Plane-wave PAW DFT in VASP 6.6.1, as the difference of total energies with and without a core hole, corrected on a surface for the hole's periodic images. Each functional takes the same structure, which r²SCAN+rVV10 in our DFT code relaxed, mostly from a learned potential's proposal. Each element's binding energies are tied to one measured line, so the functionals' agreement on their size shows little, and it's their changes between members that test them. The runs have a frozen core, and on our test molecules r²SCAN's 2p shifts of Al, Si, P and S were on average 6 to 7% larger than all-electron PySCF's, by up to 0.6 eV, and some metals' were off by as large a share or more. A small shift whose initial- and final-state parts nearly cancel can be off by a larger one. A member with unlike atoms of an element gives the sort that its note names. Unless the quantity names an element, that atom can be of another element from one member to the next, as the one that binds comes first. Outside metals each face has its own zero, its vacuum level, so a change of binding energy between faces includes that of their potentials, and spectra wouldn't show it as it stands. Members can differ in their site and coverage, and their own records have the known errors."], "members": [{"member": "bare monoclinic ZrO₂(-111)", "note": "2p3/2 of Si in SiH4, bonded to 4 H, and to O of the surface; its sort is unchecked against measurements", "r²SCAN": 105.56, "HSE06": 105.64, "PBEsol": 105.49}, {"member": "hydroxylated monoclinic ZrO₂(-111), with 4.5 bridging OH per nm²", "note": "2p3/2 of Si in SiH4, bonded to 4 H, and to 2 O of the surface; its sort is unchecked against measurements", "r²SCAN": 105.22, "HSE06": 105.3, "PBEsol": 105.14}], "agreement": {"margin": 0.1, "all methods": {"on_each_member's_sign": {"agree": 2, "disagree": 0}, "on_each_pair's_order": {"agree": 1, "disagree": 0}}, "HSE06 against r²SCAN": {"on_each_member's_sign": {"agree": 2, "disagree": 0}, "on_each_pair's_order": {"agree": 1, "disagree": 0}, "mean_difference": 0.08, "mean_absolute_difference_as_percent_of_the_mean_size": 0.1, "mean_absolute_difference_in_changes_between_members_as_percent_of_their_mean_size": 0.0}, "PBEsol against r²SCAN": {"on_each_member's_sign": {"agree": 2, "disagree": 0}, "on_each_pair's_order": {"agree": 1, "disagree": 0}, "mean_difference": -0.075, "mean_absolute_difference_as_percent_of_the_mean_size": 0.1, "mean_absolute_difference_in_changes_between_members_as_percent_of_their_mean_size": 2.9}}}, {"quantity": "shift from free SiH4's Si bonded to 4 H, in eV", "methods_and_checks": ["Plane-wave PAW DFT in VASP 6.6.1, as the difference of total energies with and without a core hole, corrected on a surface for the hole's periodic images. Each functional takes the same structure, which r²SCAN+rVV10 in our DFT code relaxed, mostly from a learned potential's proposal. Each element's binding energies are tied to one measured line, so the functionals' agreement on their size shows little, and it's their changes between members that test them. The runs have a frozen core, and on our test molecules r²SCAN's 2p shifts of Al, Si, P and S were on average 6 to 7% larger than all-electron PySCF's, by up to 0.6 eV, and some metals' were off by as large a share or more. A small shift whose initial- and final-state parts nearly cancel can be off by a larger one. A member with unlike atoms of an element gives the sort that its note names. Unless the quantity names an element, that atom can be of another element from one member to the next, as the one that binds comes first. Outside metals each face has its own zero, its vacuum level, so a change of binding energy between faces includes that of their potentials, and spectra wouldn't show it as it stands. Members can differ in their site and coverage, and their own records have the known errors."], "members": [{"member": "bare monoclinic ZrO₂(-111)", "note": "2p3/2 of Si in SiH4, bonded to 4 H, and to O of the surface; counted from free SiH4's Si bonded to 4 H; its sort is unchecked against measurements", "r²SCAN": -1.54, "HSE06": -1.46, "PBEsol": -1.61}, {"member": "hydroxylated monoclinic ZrO₂(-111), with 4.5 bridging OH per nm²", "note": "2p3/2 of Si in SiH4, bonded to 4 H, and to 2 O of the surface; counted from free SiH4's Si bonded to 4 H; its sort is unchecked against measurements", "r²SCAN": -1.88, "HSE06": -1.8, "PBEsol": -1.96}], "agreement": {"margin": 0.1, "all methods": {"on_each_member's_sign": {"agree": 2, "disagree": 0}, "on_each_pair's_order": {"agree": 1, "disagree": 0}}, "HSE06 against r²SCAN": {"on_each_member's_sign": {"agree": 2, "disagree": 0}, "on_each_pair's_order": {"agree": 1, "disagree": 0}, "mean_difference": 0.08, "mean_absolute_difference_as_percent_of_the_mean_size": 4.7, "mean_absolute_difference_in_changes_between_members_as_percent_of_their_mean_size": 0.0}, "PBEsol against r²SCAN": {"on_each_member's_sign": {"agree": 2, "disagree": 0}, "on_each_pair's_order": {"agree": 1, "disagree": 0}, "mean_difference": -0.075, "mean_absolute_difference_as_percent_of_the_mean_size": 4.4, "mean_absolute_difference_in_changes_between_members_as_percent_of_their_mean_size": 2.9}}}, {"quantity": "shift from the substrate's own line, of a surface atom that the species has changed, in eV", "methods_and_checks": ["Plane-wave PAW DFT in VASP 6.6.1, as the difference of total energies with and without a core hole, corrected on a surface for the hole's periodic images. Each functional takes the same structure, which r²SCAN+rVV10 in our DFT code relaxed, mostly from a learned potential's proposal. Each element's binding energies are tied to one measured line, so the functionals' agreement on their size shows little, and it's their changes between members that test them. The runs have a frozen core, and on our test molecules r²SCAN's 2p shifts of Al, Si, P and S were on average 6 to 7% larger than all-electron PySCF's, by up to 0.6 eV, and some metals' were off by as large a share or more. A small shift whose initial- and final-state parts nearly cancel can be off by a larger one. A member with unlike atoms of an element gives the sort that its note names. Unless the quantity names an element, that atom can be of another element from one member to the next, as the one that binds comes first. Outside metals each face has its own zero, its vacuum level, so a change of binding energy between faces includes that of their potentials, and spectra wouldn't show it as it stands. Members can differ in their site and coverage, and their own records have the known errors."], "members": [{"member": "bare monoclinic ZrO₂(-111)", "note": "1s of surface O bonded to 2 Zr, and to Si of the species; its sort is unchecked against measurements", "r²SCAN": -0.05, "HSE06": -0.09, "PBEsol": -0.07}, {"member": "hydroxylated monoclinic ZrO₂(-111), with 4.5 bridging OH per nm²", "note": "1s of surface O bonded to 3 Zr, and to Si of the species; its sort is unchecked against measurements", "r²SCAN": 0.28, "HSE06": 0.32, "PBEsol": 0.28}], "agreement": {"margin": 0.1, "all methods": {"on_each_member's_sign": {"agree": 1, "disagree": 0, "too_close_to_tell": 1}, "on_each_pair's_order": {"agree": 1, "disagree": 0}}, "HSE06 against r²SCAN": {"on_each_member's_sign": {"agree": 1, "disagree": 0, "too_close_to_tell": 1}, "on_each_pair's_order": {"agree": 1, "disagree": 0}, "mean_difference": 0.0, "mean_absolute_difference_as_percent_of_the_mean_size": 24.2, "mean_absolute_difference_in_changes_between_members_as_percent_of_their_mean_size": 24.2}, "PBEsol against r²SCAN": {"on_each_member's_sign": {"agree": 1, "disagree": 0, "too_close_to_tell": 1}, "on_each_pair's_order": {"agree": 1, "disagree": 0}, "mean_difference": -0.01, "mean_absolute_difference_as_percent_of_the_mean_size": 6.1, "mean_absolute_difference_in_changes_between_members_as_percent_of_their_mean_size": 6.1}}}]}